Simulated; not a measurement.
{"formula": "Co2ZnAl", "space_group": "P4/mmm", "property": "optical response and colour of a metal", "method": {"name": "r²SCAN", "program": "dft", "known_error": "In our tests on 21 metals, its reflectance near 633 nm missed the measured one by 4 percentage points in the median, but by 19 to 28 in copper, TiN and AuAl₂, and in an earlier test by 38 in VN."}, "notes": ["The spectrum is that of independent particles, without local fields or spin–orbit coupling. The free electrons' damping isn't calculated, but taken as 0.1 eV. The transitions between bands are smeared by 0.1 eV, and their lifetimes, which would smooth peaks and dips, are left out.", "A reflectance is a flat surface's at normal incidence, and the colour is that of its mirror reflection in daylight. They and ε are means over polarisations. The film is free-standing and has that mean ε, and the sunlight is AM1.5G. The sphere is far smaller than the wavelength, and a value for a range is a mean over photon energy.", "These are the figures of the magnetic order that is given, and can change much with that order. The plasma energy and colour can be far off if the moments are false. Its magnetic order, with its orbitals, has less symmetry than the structure, and so adds to any difference between polarisations. Domains, or warmth, would average that part out.", "The lowest plasmon is taken as the first energy at which ε₁ rises through zero with an ε₂ under 2, or under 5 if that zero is sharp. The strongest peak of energy loss can lie far higher. Over 8 eV ε₁ often grazes zero, so the plasmon can be many eV wide, and another zero could have counted. Its energy hasn't been tested against measurement.", "The remaining notes are on the crystal's structure and ground state.", "r²SCAN puts the magnetic metals Cr, Fe and Co too low in energy beside many of their compounds, so one that has been made can seem unstable, most of all where that element is among its competing phases.", "r²SCAN can give a metal moments that are too large, or that the real one lacks, and can choose the wrong order."], "caution": "The crystal's structure or ground state is in some doubt; see the notes after the results.", "structure": {"cell": {"a": 4.069, "c": 2.808}, "sites": [["Co", "2e", 0, 0.5, 0.5], ["Zn", "1a", 0, 0, 0], ["Al", "1c", 0.5, 0.5, 0]], "relaxed_in": "r²SCAN", "starting_structure": "a calculated one from the Alexandria database"}, "values": {"unscreened_plasma_energy_of_free_electrons_eV": 3.0, "polarisation_of_plasmon_and_onset": "none, as they are those of the mean ε", "lowest_plasmon_eV": 17.75, "interband_onset_eV": null, "reflectance_percent": {"450 nm": 48, "550 nm": 55, "633 nm": 55, "650 nm": 55}, "permittivity_at_633_nm": {"ε1": 0.04, "ε2": 21}, "interband_ε2": {"0.5 eV": 49, "0.75 eV": 58, "1 eV": 31, "1.25 eV": 26, "1.5 eV": 25, "2 eV": 21, "3 eV": 11, "5 eV": 13}, "colour_CIELAB": {"L*": 79, "a*": -1, "b*": 5, "C*": 5}, "sunlight_absorbed_by_an_opaque_piece_percent": 44, "daylight_through_a_10_nm_film_percent": 23, "width_of_hyperbolic_range_eV": null, "absorption_of_a_small_sphere_in_water_um2_per_um3": {"400 to 700 nm": 17, "700 to 1350 nm": 5.0}, "mean_interband_ε2_from_800_to_2500_nm": 38}, "ground_state": {"method": "r²SCAN", "program": "dft", "energy_above_hull_meV_per_atom": 102, "magnetic_order": "antiferromagnetic"}, "notes_on_the_results": {"notes": ["The mean ε₁ first rises through zero at 0.35 eV, but with an ε₂ of 47 that is too damped to count as a plasmon. The lowest zero that is sharp, or has little loss, is the plasmon at 17.75 eV.", "Up to 8 eV, the mean ε₂ of the transitions between bands has local peaks of 63 at 0.7 eV and 14 at 5.1 eV. It is already over 1 at 0.3 eV, the lowest energy that is looked at, so no onset is given. A clear window, in which it stays under 1 just above the plasmon, is looked for only where the plasmon lies under 5 eV.", "At 633 nm, by axis, ε is 0.48 + 21i across c and −0.84 + 22i along c. Depending on the polarisation, the reflectance runs from 53 to 57%, a contrast of 3 points by the unrounded values.", "Between 0.5 and 5 eV, a small sphere of it in water absorbs with its most prominent peak at 3.76 eV, where its cross-section for each volume is 48 μm² per μm³ and ε is −1.2 + 5.8i for the polarisation that absorbs most. The sphere's plasmon needs ε₁ near −3.5 and a small ε₂.", "From 2.44 eV to 3.23 eV, ε₁ is negative for one polarisation and positive for another, and that is the widest of several such stretches. But to count as hyperbolic it has to be larger in size than ε₂ in both, and no such range is 0.05 eV wide. Within that stretch it comes nearest at 2.92 eV, where ε is −2.1 + 12i across c and 0.28 + 12i along c.", "The order of its spins splits polarisations that the structure makes alike, so its contrast between polarisations and any hyperbolic range may owe something to that order, and aren't given as values.", "The remaining notes are on the crystal's structure and ground state.", "Another structure of this formula, one built by analogy with a form of Rh₂ZnAl, in space group Fm-3m, lies 6 meV per atom below the crystal.", "In its magnetic order, a distortion strains the crystal by up to 2.6%, which is averaged out in the structure that is given."]}, "run_times": {"this_property": ["r²SCAN single point with independent-particle optics (8 atoms, 2,304 k-points, 1,152-point k-mesh for the optics, 101 bands, k·p interpolation between the k-points, spin-polarised): 56 s on 16 vCPUs (AMD EPYC)."]}}